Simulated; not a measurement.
{"defect": "a vacancy of O", "passivant": "NH", "place": "1.2 Å into the amorphous Al₂O₃ from interface 1, amorphous Al₂O₃ under amorphous SiO₂", "stack": "amorphous Al₂O₃ on amorphous SiO₂", "series": ["the passivants of one O vacancy (at O118, a vacancy of O) in a stack of amorphous Al₂O₃ on amorphous SiO₂, by the passivant"], "model": "The clean cell has 235 atoms and is 11.0 × 11.0 Å in the plane. It repeats 11 Å of amorphous Al₂O₃ and 13 Å of amorphous SiO₂, with no vacuum. The periodic stack has 11 Å of amorphous Al₂O₃ and 13 Å of amorphous SiO₂, with two abrupt interfaces and no hydrogen. Both glasses were melted and quenched together, with walls to keep their cations from mixing, on the learned potential NEP89, and then annealed on the learned potential PET-MAD, while a restraint kept the layers from polarising along the normal. This one was chosen from 8 that r²SCAN relaxed, by their energies, gaps, built-in fields and odd coordinations. r²SCAN aged it by keeping whichever of 140 local disturbances lowered it, and relaxed its atoms and its period at a fixed area. It is one model of many possible local structures.", "method": "Plane-wave PAW DFT in our DFT code, with waves that fade out about a cutoff of 510 eV and end at 561, the one k-point (¼, ¼, ¼) and 0.01 eV of Gaussian smearing. The meta-GGA r²SCAN and the screened hybrid HSE06 each relaxed all the atoms, at a fixed lattice. The learned potential PET-MAD, which knows no charge, relaxed 50 starts of the bare defect and 84 with the passivant, and proposed their forms. Rough neutral single points, and then the relaxed states' orbitals, suggested which charges could be stable with the Fermi level between about -0.5 and 7.0 eV on HSE06's scale below. No charge past ±4 was tried, nor past ±2 in a cell that differs from the clean one only by an O atom or an added H. This case is an exception, as its search went on to +6. r²SCAN relaxed the likeliest forms, and any that were built by rule, with the charge +2, +1, 0 or −1 when bare and +4, +3, +2, +1 or 0 with the passivant. In each charge that the bare defect or the passivated one held, it also relaxed any new form among the lowest two that another learned potential found from those forms and 32 or more distortions. For the bare and the passivated defect that search had two rounds, whose starts and forms are counted together, repeats included. The second had more and other distortions, and handed up to twice as many forms to r²SCAN. HSE06 relaxed the lowest of them, and further starts. Each charge's lowest state was then solved again with a free spin and a search for lower electronic states. A charge counts only if it stays at the defect, and its periodic images are removed by this study's own solution of Komsa and Pasquarello's model for layered dielectrics. The single points are only of the charges that HSE06 holds. So small a cell can't show a shallow level. A layer's band edges are calculated apart, in the same functional on a k-mesh, and lined up by the potential at its inner atoms. They are the bulk material's, and lack a thin layer's confinement, though a monolayer's are those of the lone sheet. A crystal's have r²SCAN's shift from spin–orbit coupling, which nothing else has, and a glass's lie in the tails of its bands. No energy has vibrations or temperature.", "known_errors": "Against 10 measured activation energies of H₂'s reaction with dangling bonds and of the H's loss, with zero-point terms, HSE06 was 0.35 eV off on average (16% of their size). That missed our marks, but beat predicting no change between like cases. The others' mean misses were: HISS 0.36 eV (17%), r²SCAN 0.39 eV (18%). At the Si and Ge of a channel, its barriers counted from H₂ in the gas were on average 0.33 eV too low (21%), and its energies to free an H atom 0.48 eV too high (18%). Some of the measured barriers count from H₂ dissolved in the oxide, which could move that first error by 0.1 eV (6%) either way. Those are all in Si, SiGe, SiC or SiO₂, and no other material's, passivant's or step's energy was checked. r²SCAN's anharmonic X–H stretches were on average 2.6% from 12 measured ones, some of them on free surfaces. That failed our check, as it did no better between like cases than predicting no change. Against 10 measured levels of dangling bonds at Si and SiC under SiO₂, HSE06 was 0.58 eV off on average (28% of the gap). That failed our check, as it did no better between like cases than predicting no change. On Si its +1/0 levels were on average 0.31 eV too low (28%), and its 0/−1 levels 0.13 eV too high (12%). On SiC those of a C adatom over a second-layer C, which may not be the measured centre, were 2.01 eV too high (62%). Against 46 measured levels of main-group defects in bulk crystals, placed in the middle of such stacks' channels, HSE06 gave a value for 43, and was 0.13 eV off on average (7% of the gap). That missed our marks, but beat predicting no change between like cases. Against 24 measured levels of transition metals placed likewise, HSE06 was 0.18 eV off on average (13% of the gap). That passed our check. Against 9 measured levels in insulators, which are less surely assigned, HSE06 gave a value for 7, and was 0.54 eV off on average (8% of the insulator's calculated gap), mostly too low. That missed our marks, but beat predicting no change between like cases. Against 36 measured valence offsets at insulators, HSE06 was 0.73 eV off on average (36% of their size), mostly too low. That missed our marks, but beat predicting no change between like cases. HSE06's isotropic hyperfine couplings were a median of 22% from 9 measured ones. That missed our marks, but beat predicting no change between like cases. A 4×4 k-mesh moved r²SCAN's formation energies of seven defects by up to 0.03 eV (about 1%) in a stack on Si that is 12 Å wide, and a Si vacancy's by 0.18 eV (about 5%) in one of 11 Å. The search for forms had one round unless the method says two, and it can miss a lower one, above all in a glass. After one round, a harder search put some charge over 0.1 eV lower in r²SCAN in 18 of 70 random defects, by 0.55 eV on average (19% of those formation energies) and up to 1.3. After two, a third round did so in 8 of 50 others, by 0.47 eV on average (23% of those formation energies) and up to 1.0. A state with fewer than two unpaired electrons had our DFT code's light search for lower electronic states, and its standard one lowered none of 180 such states. In 139 defects, VASP's r²SCAN levels on the same structures differed by 0.02 eV on average (0.8% of the first layer's HSE06 gap). In 73 cases drawn at random, a wider search from another seed found a passivated form over 0.1 eV lower in r²SCAN for 21, by up to 3.44 eV (74% of its binding energy). In 69 cases, VASP's r²SCAN binding energy on the same structures differed by 0.03 eV on average (0.5%).", "notes": ["In HSE06's charge +6 the group has come apart, as H237 has left it.", "In HSE06's charge +4 the group has come apart, as H237 has left it.", "In HSE06's charge +3 the group has come apart, as H237 has left it.", "In HSE06's charge +2 the group has come apart, as H237 has left it.", "In HSE06's charge +1 the group has come apart, as H237 has left it.", "Where a charge has rebonded, that goes into its binding and reaction energies too.", "Bare: In r²SCAN charge +2 lies 0.68 eV lower, by its relaxation alone, once the defect has moved to a site nearby, which isn't counted here.", "Bare: In HSE06 these atoms have left their sites in the clean stack, by up to 1.9 Å: in charge +2, Al8. The energies and levels of such a charge include that rearrangement.", "Bare: No vacancy was annealed. An ionic glass can close up around an ionised one, so charge +2 may reach lower forms, which would raise its levels. In two bulk cells of amorphous IGZO, anneals gained 0.5 to 0.9 eV, though much of that may have been the glass's own ageing.", "With the passivant: In HSE06's charge +6 every held start rebonded, so that the defect left the site at which it was made, or spread into the glass. A level to a charge that stayed includes that rearrangement, which needn't be undone when the carrier returns.", "With the passivant: In HSE06 the far atoms' potential fits the model of charge +6 and +4 poorly, so its correction is less sure.", "With the passivant: A level within about 1 eV of an edge of amorphous Al₂O₃ may be that of a carrier which the glass traps by itself, beside the defect."], "conventions": "Edges, levels and orbitals count from each functional's own valence edge of amorphous Al₂O₃, where that layer comes nearest to the bare defect. A built-in field makes that edge vary with depth, which moves any energy that changes the charge. A binding energy is what it takes to remove the passivant, and a reaction energy is negative where passivation gives energy off. An energy at an edge or at mid-gap has the Fermi level there in amorphous Al₂O₃, and each defect in its lowest held charge. Atoms keep their numbers in the clean stack, added ones follow those, and z runs across the layers. Each near atom is at its periodic image nearest the defect, so a bond may cross the cell's edge. An IAO charge is an atom's charge in our DFT code's intrinsic atomic orbitals.", "band_edges_eV": {"HSE06": {"amorphous Al₂O₃": {"valence": 0.0, "conduction": 5.44}, "amorphous SiO₂": {"valence": -0.52, "conduction": 6.95}}, "HISS": {"amorphous Al₂O₃": {"valence": 0.0, "conduction": 6.51}, "amorphous SiO₂": {"valence": -0.51, "conduction": 8.03}}, "TASK": {"amorphous Al₂O₃": {"valence": 0.0, "conduction": 6.12}, "amorphous SiO₂": {"valence": -0.52, "conduction": 7.97}}, "r²SCAN": {"amorphous Al₂O₃": {"valence": 0.0, "conduction": 4.37}, "amorphous SiO₂": {"valence": -0.51, "conduction": 5.85}}}, "binding_energy_eV": {"against a free NH radical": {"with both in charge +1": {"HSE06": 4.5, "HISS": 4.58, "r²SCAN": 4.74}, "with both in charge 0": {"HSE06": 6.73, "HISS": 6.93, "r²SCAN": 6.95}, "at the conduction edge": {"HSE06": 6.73, "HISS": 6.93, "r²SCAN": 6.95}}}, "effect on the gap of amorphous Al₂O₃": {"bare, it has a deep level in the gap; with the passivant, it has a deep level in the gap, with a charge that has rebonded, though the search didn't reach charge +8, which may be lower": ["HSE06", "HISS"], "bare, it has a deep level in the gap; with the passivant, it has a deep level in the gap, though the search didn't reach charge +8, which may be lower": ["TASK", "r²SCAN"]}, "lowest_held_charges_as_the_Fermi_level_rises_through_that_gap": {"bare": {"HSE06": ["+2", "0"], "HISS": ["+2", "0"], "TASK": ["+2", "0"], "r²SCAN": ["+2", "0"]}, "passivated": {"HSE06": ["+6", "+4", "+3", "+2", "0"], "HISS": ["+6", "+3", "+2", "0"], "TASK": ["+2", "0"], "r²SCAN": ["+2", "+1", "0"]}}, "charge_transition_levels_eV": {"bare": {"+2/+1, which are never the lowest together in HSE06": {"TASK": 4.13, "r²SCAN": 3.0}, "+2/0": {"HSE06": 3.61, "HISS": 4.29, "TASK": 3.52, "r²SCAN": 2.81}, "+1/0, which are never the lowest together in HSE06": {"HSE06": 3.41, "HISS": 4.18, "r²SCAN": 2.63}}, "passivated": {"+6/+4": {"HSE06": 0.03, "HISS": 0.55, "TASK": -0.61}, "+4/+3": {"HSE06": 0.11, "HISS": 0.48, "TASK": -1.06}, "+3/+2": {"HSE06": 0.17, "HISS": 0.84, "TASK": -0.87}, "+2/+1, which are never the lowest together in HSE06": {"HSE06": 1.4, "HISS": 1.9, "TASK": 0.45}, "+2/0": {"HSE06": 1.29, "HISS": 1.86, "TASK": 0.38}, "+1/0, which are never the lowest together in HSE06": {"HSE06": 1.17, "HISS": 1.82, "r²SCAN": 0.42}}}, "agreement_of_the_functionals": {"spread_of_the_binding_energy_at_mid-gap": "0.84 eV, or 17% of HSE06's binding energy", "all_give_the_reaction_with_the_elements_one_sign": true}, "bare_at_mid-gap_in_HSE06": [{"charge": "+2", "net_spin_moment_mu_B": 0, "atoms": [{"atom": "Al11", "bonds_angstrom": {"O57": 1.68, "O60": 1.78, "O64": 1.845, "O121": 1.892}, "bond_angles_degrees": [91.3, 103.9, 105.8, 112.9, 113.9, 127.7], "iao_charge": 1.38, "iao_charge_in_the_clean_stack": 1.37}, {"atom": "Al22", "bonds_angstrom": {"O77": 1.707, "O129": 1.781, "O219": 1.789, "O121": 1.922}, "bond_angles_degrees": [90.7, 94.3, 96.6, 108.6, 117.9, 144.0], "iao_charge": 1.39, "iao_charge_in_the_clean_stack": 1.31}, {"atom": "Al8", "bonds_angstrom": {"O125": 1.76, "O178": 1.824, "O207": 1.84, "O58": 1.916, "O218": 2.027}, "iao_charge": 1.31, "iao_charge_in_the_clean_stack": 1.31}, {"atom": "Al4", "bonds_angstrom": {"O171": 1.683, "O218": 1.859, "O224": 1.871, "O207": 1.912, "O196": 2.228}, "iao_charge": 1.4, "iao_charge_in_the_clean_stack": 1.36}, {"atom": "O178", "bonds_angstrom": {"Al8": 1.824, "Al52": 1.845, "Al13": 1.867}, "bond_angles_degrees": [105.1, 121.8, 133.1], "iao_charge": -0.88, "iao_charge_in_the_clean_stack": -0.91}, {"atom": "O77", "bonds_angstrom": {"Si148": 1.591, "Al22": 1.707}, "bond_angles_degrees": [119.5], "iao_charge": -0.96, "iao_charge_in_the_clean_stack": -0.9}, {"atom": "O116", "bonds_angstrom": {"Al52": 1.738, "Al9": 1.872, "Al47": 1.921}, "bond_angles_degrees": [87.9, 109.0, 162.8], "iao_charge": -0.89, "iao_charge_in_the_clean_stack": -0.86}, {"atom": "Al23", "bonds_angstrom": {"O98": 1.729, "O75": 1.733, "O94": 1.77, "O218": 1.854}, "bond_angles_degrees": [88.7, 102.0, 103.6, 112.4, 118.8, 126.9], "iao_charge": 1.35, "iao_charge_in_the_clean_stack": 1.32}], "distances_across_the_defect_angstrom": {"Al11–Al22": 3.38, "Al11–Al8": 4.18, "Al22–Al8": 4.67}, "new_bonds_angstrom": {"Al4–O196": 2.23, "Al8–O58": 1.92, "Al8–O218": 2.03, "Al11–O121": 1.89, "Al13–O178": 1.87}, "broken_bonds_angstrom": {"Al4–O178": 2.99, "Al8–O77": 4.0, "Al8–O116": 3.41, "Al23–O58": 2.54}, "largest_move_of_a_host_atom_angstrom": {"within 5 Å": 1.9, "beyond": 0.64}, "included_correction_for_periodic_images_eV": 0.69}], "passivated_in_HSE06": [{"charge": "+6", "net_spin_moment_mu_B": 0, "atoms": [{"atom": "N236", "bonds_angstrom": {"O121": 1.366, "O77": 1.372, "O125": 1.383, "Al22": 1.894}, "bond_angles_degrees": [98.9, 106.9, 109.0, 109.4, 113.9, 117.5], "iao_charge": 0.33}, {"atom": "H237", "bonds_angstrom": {"O194": 0.967}}, {"atom": "Al4", "bonds_angstrom": {"O171": 1.681, "O218": 1.802, "O224": 1.934, "O207": 1.977, "O196": 2.101}, "iao_charge": 1.38, "iao_charge_in_the_clean_stack": 1.36}, {"atom": "O178", "bonds_angstrom": {"Al13": 1.773, "Al8": 1.785, "Al52": 1.797}, "bond_angles_degrees": [96.9, 126.4, 136.3], "iao_charge": -0.9, "iao_charge_in_the_clean_stack": -0.91}, {"atom": "Al8", "bonds_angstrom": {"O178": 1.785, "O207": 1.79, "O58": 1.819, "O116": 1.863}, "bond_angles_degrees": [82.1, 94.9, 105.6, 119.0, 124.6, 128.9], "iao_charge": 1.38, "iao_charge_in_the_clean_stack": 1.31}, {"atom": "O77", "bonds_angstrom": {"N236": 1.372, "Si148": 1.714}, "bond_angles_degrees": [123.3], "iao_charge": -0.54, "iao_charge_in_the_clean_stack": -0.9}, {"atom": "O125", "bonds_angstrom": {"N236": 1.383, "Al11": 1.795}, "bond_angles_degrees": [125.2], "iao_charge": -0.57, "iao_charge_in_the_clean_stack": -0.89}, {"atom": "Al9", "bonds_angstrom": {"O205": 1.753, "O113": 1.756, "O71": 1.781, "O116": 1.861}, "bond_angles_degrees": [88.1, 97.3, 98.5, 110.4, 117.1, 139.1], "iao_charge": 1.34, "iao_charge_in_the_clean_stack": 1.31}], "new_bonds_angstrom": {"Al2–O110": 1.89, "Al3–O74": 2.14, "Al4–O196": 2.1, "Al6–O62": 2.15, "Al8–O58": 1.82, "Al11–O125": 1.79, "Al13–O178": 1.77, "Al16–O123": 1.88, "Al18–O92": 2.12, "Al19–O106": 2.0, "Al22–O54": 1.77, "Al22–N236": 1.89, "Al32–O177": 1.86, "Al36–O89": 1.92, "Al44–O175": 2.19, "O77–N236": 1.37, "O121–N236": 1.37, "O125–N236": 1.38, "O194–H237": 0.97}, "broken_bonds_angstrom": {"Al4–O178": 3.04, "Al8–O77": 3.44, "Al8–O125": 3.12, "Al9–O125": 4.59, "Al22–O77": 2.81, "Al22–O121": 2.67, "Al23–O58": 3.03, "Al29–O123": 2.66, "Al30–O194": 3.18, "Al32–O125": 3.22, "Al36–O175": 3.13, "Al37–O197": 2.97}, "largest_move_of_a_host_atom_angstrom": {"within 5 Å": 2.95, "beyond": 1.17}, "included_correction_for_periodic_images_eV": 4.02}, {"charge": "+4", "net_spin_moment_mu_B": 0, "atoms": [{"atom": "N236", "bonds_angstrom": {"O121": 1.376, "O77": 1.528, "Al22": 1.911, "Al11": 2.186}, "bond_angles_degrees": [96.3, 99.6, 107.6, 108.3, 116.3, 124.8], "iao_charge": -0.16}, {"atom": "H237", "bonds_angstrom": {"O194": 0.987}, "iao_charge": 0.38}, {"atom": "Al4", "bonds_angstrom": {"O171": 1.68, "O218": 1.78, "O207": 1.882, "O224": 1.969}, "bond_angles_degrees": [81.1, 96.0, 101.1, 108.9, 121.6, 146.0], "iao_charge": 1.39, "iao_charge_in_the_clean_stack": 1.36}, {"atom": "O178", "bonds_angstrom": {"Al52": 1.786, "Al8": 1.828, "Al13": 1.911}, "bond_angles_degrees": [94.6, 122.6, 142.7], "iao_charge": -0.88, "iao_charge_in_the_clean_stack": -0.91}, {"atom": "Al9", "bonds_angstrom": {"O113": 1.734, "O205": 1.739, "O71": 1.78, "O116": 1.83}, "bond_angles_degrees": [89.3, 92.7, 92.7, 124.9, 127.2, 127.9], "iao_charge": 1.35, "iao_charge_in_the_clean_stack": 1.31}, {"atom": "O125", "bonds_angstrom": {"Al8": 1.724, "Al32": 1.725, "Al11": 2.15}, "bond_angles_degrees": [90.9, 122.8, 142.1], "iao_charge": -0.93, "iao_charge_in_the_clean_stack": -0.89}, {"atom": "Al22", "bonds_angstrom": {"O129": 1.754, "O54": 1.775, "O219": 1.779, "N236": 1.911}, "bond_angles_degrees": [92.4, 101.1, 102.5, 109.6, 119.3, 133.3], "iao_charge": 1.37, "iao_charge_in_the_clean_stack": 1.31}, {"atom": "O77", "bonds_angstrom": {"N236": 1.528, "Si148": 1.782, "Al8": 2.025}, "bond_angles_degrees": [106.5, 119.4, 126.5], "iao_charge": -0.55, "iao_charge_in_the_clean_stack": -0.9}], "new_bonds_angstrom": {"Al2–O110": 1.91, "Al2–O166": 2.26, "Al3–O74": 2.15, "Al11–O125": 2.15, "Al11–N236": 2.19, "Al13–O178": 1.91, "Al16–O123": 1.94, "Al22–O54": 1.78, "Al22–N236": 1.91, "Al36–O89": 1.93, "Al44–O175": 2.23, "Al52–O71": 2.16, "O77–N236": 1.53, "O121–N236": 1.38, "O194–H237": 0.99}, "broken_bonds_angstrom": {"Al4–O178": 2.93, "Al9–O125": 3.46, "Al22–O77": 2.64, "Al22–O121": 2.47, "Al29–O123": 2.54, "Al30–O194": 3.19, "Al36–O175": 3.14, "Al37–O197": 2.96}, "largest_move_of_a_host_atom_angstrom": {"within 5 Å": 1.37, "beyond": 0.99}, "localised_orbitals": [{"eV": 4.01, "spin": "both", "filling": 0.0, "share_on_the_near_atoms": 0.78, "largest_shares": {"N236": 0.3, "O77": 0.22, "Al11": 0.08, "O121": 0.05}}], "included_correction_for_periodic_images_eV": 1.98}, {"charge": "+3", "net_spin_moment_mu_B": 1, "atoms": [{"atom": "N236", "bonds_angstrom": {"O121": 1.368, "Al22": 1.895, "Al11": 1.902}, "bond_angles_degrees": [73.7, 119.0, 151.2], "iao_charge": -0.35}, {"atom": "H237", "bonds_angstrom": {"O194": 0.988}, "iao_charge": 0.38}, {"atom": "Al22", "bonds_angstrom": {"O129": 1.767, "O219": 1.81, "N236": 1.895, "O54": 1.908, "O121": 2.003}, "iao_charge": 1.32, "iao_charge_in_the_clean_stack": 1.31}, {"atom": "O77", "bonds_angstrom": {"Si148": 1.631, "Al8": 1.826}, "bond_angles_degrees": [133.6], "iao_charge": -0.91, "iao_charge_in_the_clean_stack": -0.9}, {"atom": "Al30", "bonds_angstrom": {"O177": 1.748, "O175": 1.755, "O96": 1.796, "O60": 1.824}, "bond_angles_degrees": [92.9, 103.0, 104.8, 114.7, 119.7, 120.7], "iao_charge": 1.35, "iao_charge_in_the_clean_stack": 1.33}, {"atom": "O194", "bonds_angstrom": {"H237": 0.988, "Al13": 1.801, "Al2": 1.988}, "bond_angles_degrees": [102.6, 106.4, 150.8], "iao_charge": -0.78, "iao_charge_in_the_clean_stack": -0.9}, {"atom": "Al36", "bonds_angstrom": {"O191": 1.759, "O72": 1.807, "O73": 1.817, "O81": 1.849}, "bond_angles_degrees": [79.7, 91.9, 103.9, 108.7, 133.5, 148.9], "iao_charge": 1.36, "iao_charge_in_the_clean_stack": 1.32}, {"atom": "O175", "bonds_angstrom": {"Al30": 1.755, "Al20": 1.973, "Al25": 1.982}, "bond_angles_degrees": [111.1, 124.0, 124.5], "iao_charge": -0.86, "iao_charge_in_the_clean_stack": -0.85}], "new_bonds_angstrom": {"Al2–O110": 1.99, "Al3–O74": 2.11, "Al11–N236": 1.9, "Al22–O54": 1.91, "Al22–N236": 1.89, "O121–N236": 1.37, "O194–H237": 0.99}, "broken_bonds_angstrom": {"Al22–O77": 2.46, "Al30–O194": 3.18, "Al36–O175": 2.49, "Al37–O197": 2.98}, "largest_move_of_a_host_atom_angstrom": {"within 5 Å": 0.89, "beyond": 0.51}, "hirshfeld_spins": {"N236": 0.62, "O121": 0.19}, "hyperfine_couplings_MHz": [{"atom": "N236", "isotope": "N-14", "isotropic": 30.4, "principal_values": [-8.5, -7.0, 106.8]}, {"atom": "O121", "isotope": "O-17", "isotropic": -27.9, "principal_values": [-100.3, 6.7, 9.8]}, {"atom": "Al22", "isotope": "Al-27", "isotropic": -22.2, "principal_values": [-23.8, -22.9, -20.0]}, {"atom": "O77", "isotope": "O-17", "isotropic": -8.4, "principal_values": [-16.3, -4.5, -4.4]}], "localised_orbitals": [{"eV": 1.46, "spin": "down", "filling": 0.0, "share_on_the_near_atoms": 0.9, "largest_shares": {"N236": 0.6, "O121": 0.18}}]}, {"charge": "+2", "net_spin_moment_mu_B": 0, "atoms": [{"atom": "N236", "bonds_angstrom": {"O121": 1.544, "Al11": 1.859, "Al22": 1.903, "Al8": 2.098}, "bond_angles_degrees": [64.6, 104.8, 106.0, 114.0, 120.6, 131.2], "iao_charge": -0.67}, {"atom": "H237", "bonds_angstrom": {"O194": 0.987}, "iao_charge": 0.38}, {"atom": "Al22", "bonds_angstrom": {"O129": 1.774, "O219": 1.865, "O121": 1.868, "O54": 1.885, "N236": 1.903}, "iao_charge": 1.33, "iao_charge_in_the_clean_stack": 1.31}, {"atom": "O77", "bonds_angstrom": {"Si148": 1.603, "Al8": 1.812}, "bond_angles_degrees": [136.5], "iao_charge": -0.93, "iao_charge_in_the_clean_stack": -0.9}, {"atom": "Al30", "bonds_angstrom": {"O177": 1.748, "O175": 1.765, "O96": 1.792, "O60": 1.807}, "bond_angles_degrees": [93.9, 102.5, 106.1, 114.4, 119.2, 120.7], "iao_charge": 1.35, "iao_charge_in_the_clean_stack": 1.33}, {"atom": "O194", "bonds_angstrom": {"H237": 0.987, "Al13": 1.797, "Al2": 1.976}, "bond_angles_degrees": [103.9, 106.7, 149.0], "iao_charge": -0.78, "iao_charge_in_the_clean_stack": -0.9}, {"atom": "Al36", "bonds_angstrom": {"O191": 1.766, "O72": 1.808, "O73": 1.827, "O81": 1.851}, "bond_angles_degrees": [79.4, 92.1, 103.2, 107.6, 129.4, 153.4], "iao_charge": 1.35, "iao_charge_in_the_clean_stack": 1.32}, {"atom": "O175", "bonds_angstrom": {"Al30": 1.765, "Al25": 1.966, "Al20": 1.998}, "bond_angles_degrees": [111.7, 123.4, 124.9], "iao_charge": -0.86, "iao_charge_in_the_clean_stack": -0.85}], "new_bonds_angstrom": {"Al2–O110": 2.0, "Al3–O74": 2.1, "Al8–N236": 2.1, "Al11–N236": 1.86, "Al18–O92": 2.16, "Al22–O54": 1.89, "Al22–N236": 1.9, "O121–N236": 1.54, "O194–H237": 0.99}, "broken_bonds_angstrom": {"Al22–O77": 2.68, "Al30–O194": 3.19, "Al36–O175": 2.36, "Al37–O197": 3.02}, "largest_move_of_a_host_atom_angstrom": {"within 5 Å": 0.91, "beyond": 0.55}, "localised_orbitals": [{"eV": 5.37, "spin": "both", "filling": 0.0, "share_on_the_near_atoms": 0.62, "largest_shares": {"N236": 0.31, "O121": 0.21}}], "included_correction_for_periodic_images_eV": 0.55}, {"charge": "+1", "net_spin_moment_mu_B": 1, "atoms": [{"atom": "N236", "bonds_angstrom": {"Al11": 1.846, "Al22": 1.907, "Al8": 1.971}, "bond_angles_degrees": [96.0, 126.7, 127.5], "iao_charge": -0.78}, {"atom": "H237", "bonds_angstrom": {"O194": 0.981}, "iao_charge": 0.38}, {"atom": "Al30", "bonds_angstrom": {"O177": 1.751, "O175": 1.775, "O60": 1.782, "O96": 1.794}, "bond_angles_degrees": [94.7, 99.8, 108.4, 116.1, 117.8, 120.8], "iao_charge": 1.36, "iao_charge_in_the_clean_stack": 1.33}, {"atom": "O194", "bonds_angstrom": {"H237": 0.981, "Al13": 1.779, "Al2": 2.018}, "bond_angles_degrees": [103.3, 108.8, 145.9], "iao_charge": -0.78, "iao_charge_in_the_clean_stack": -0.9}], "new_bonds_angstrom": {"Al2–O110": 2.1, "Al8–N236": 1.97, "Al11–N236": 1.85, "Al18–O92": 2.16, "Al22–N236": 1.91, "O194–H237": 0.98}, "broken_bonds_angstrom": {"Al30–O194": 3.14}, "largest_move_of_a_host_atom_angstrom": {"within 5 Å": 0.82, "beyond": 0.29}, "hirshfeld_spins": {"N236": 0.7}, "hyperfine_couplings_MHz": [{"atom": "N236", "isotope": "N-14", "isotropic": 23.1, "principal_values": [-15.3, -14.7, 99.3]}, {"atom": "O121", "isotope": "O-17", "isotropic": -11.6, "principal_values": [-34.4, -0.2, 0.0]}, {"atom": "O179", "isotope": "O-17", "isotropic": -17.1, "principal_values": [-32.3, -9.5, -9.4]}, {"atom": "Al22", "isotope": "Al-27", "isotropic": -30.0, "principal_values": [-32.0, -31.1, -26.8]}], "localised_orbitals": [{"eV": -0.39, "spin": "up", "filling": 1.0, "share_on_the_near_atoms": 0.8, "largest_shares": {"O121": 0.36, "N236": 0.29, "O125": 0.08}}, {"eV": -0.28, "spin": "down", "filling": 1.0, "share_on_the_near_atoms": 0.79, "largest_shares": {"N236": 0.39, "O121": 0.25, "O125": 0.07}}, {"eV": 3.07, "spin": "down", "filling": 0.0, "share_on_the_near_atoms": 0.91, "largest_shares": {"N236": 0.67}}], "included_correction_for_periodic_images_eV": 0.13}, {"charge": "0", "net_spin_moment_mu_B": 0, "atoms": [{"atom": "N236", "bonds_angstrom": {"H237": 1.016, "Al11": 1.853, "Al22": 1.907, "Al8": 2.02}, "bond_angles_degrees": [90.9, 93.3, 104.6, 111.1, 124.8, 127.3], "iao_charge": -1.03}, {"atom": "H237", "bonds_angstrom": {"N236": 1.016}, "iao_charge": 0.29}], "new_bonds_angstrom": {"Al8–N236": 2.02, "Al11–N236": 1.85, "Al22–N236": 1.91, "N236–H237": 1.02}, "largest_move_of_a_host_atom_angstrom": {"within 5 Å": 0.23, "beyond": 0.12}, "localised_orbitals": [{"eV": 0.11, "spin": "both", "filling": 1.0, "share_on_the_near_atoms": 0.84, "largest_shares": {"O121": 0.3, "N236": 0.29, "O125": 0.1}}], "included_correction_for_periodic_images_eV": 0.0, "near_atoms_angstrom": {"N236": [0.21, 0.28], "H237": [-0.21, -0.28], "Al22": [0.12, -1.18, 1.59], "Al11": [-0.82, 1.83, 0.39], "Al8": [2.22, 0.24, 0.28], "O179": [0.07, -0.82, -2.15], "Al32": [0.39, 0.92], "O129": [0.51, -2.38, 0.14], "O60": [-0.99, 1.93, -1.41], "O125": [0.81, -1.54], "O77": [1.91, -0.95, 1.94], "Al47": [1.06, -2.26, -1.56], "O121": [-0.5, -0.24, 2.95], "O54": [-2.75, -0.93, 1.07], "O64": [0.41, 3.14, 0.48], "O207": [2.52, 1.78, 1.26], "O112": [-2.34, -1.95, -1.45], "Al19": [-1.5, -1.14, -2.81], "Si149": [1.45, 2.88, 1.79]}}], "hydrogen's_vibrations_in_r²SCAN": {"charge": "0", "stretches_with_only_that_bond's_atoms_moving_per_cm": [{"bond": "N236–H237", "length_angstrom": 1.018, "with_H": {"harmonic": 3421, "anharmonic_fundamental": 3255}, "with_D": {"harmonic": 2500, "anharmonic_fundamental": 2411}}]}, "higher_forms_with_the_passivant": {"charge +2": {"r²SCAN": [{"eV_higher": 0.33, "net_spin_moment_mu_B": 0, "new_bonds_angstrom": {"Al11–N236": 1.93, "Al22–N236": 1.89, "O121–N236": 1.52, "N236–H237": 1.06}, "broken_bonds_angstrom": {"Al47–O116": 2.46}}, {"eV_higher": 0.85, "net_spin_moment_mu_B": 2, "new_bonds_angstrom": {"Al11–N236": 1.87, "Al18–O92": 2.21, "Al22–N236": 1.93, "O194–H237": 0.99}, "broken_bonds_angstrom": {"Al30–O194": 3.16}}, {"eV_higher": 1.02, "net_spin_moment_mu_B": 0, "new_bonds_angstrom": {"Al2–O106": 1.83, "Al8–N236": 2.04, "Al11–N236": 1.85, "Al15–O189": 2.22, "Al22–N236": 1.91, "O54–H237": 0.98, "O121–N236": 1.59}, "broken_bonds_angstrom": {"Al2–O54": 3.37, "Al30–O194": 3.13, "Al37–O197": 3.07}}, {"eV_higher": 1.47, "net_spin_moment_mu_B": 0, "new_bonds_angstrom": {"Al8–N236": 2.14, "Al11–N236": 1.86, "Al22–N236": 1.87, "O121–N236": 1.63, "O129–H237": 1.0}}]}, "charge +1": {"r²SCAN": [{"eV_higher": 0.24, "net_spin_moment_mu_B": 1, "new_bonds_angstrom": {"Al11–N236": 1.87, "Al22–N236": 1.91, "N236–H237": 1.04}}, {"eV_higher": 0.43, "net_spin_moment_mu_B": 1, "new_bonds_angstrom": {"Al2–O110": 2.01, "Al8–N236": 1.97, "Al11–N236": 1.84, "Al18–O92": 2.23, "Al22–N236": 1.9, "O194–H237": 0.97}, "broken_bonds_angstrom": {"Al30–O194": 3.15}}, {"eV_higher": 0.85, "net_spin_moment_mu_B": 1, "new_bonds_angstrom": {"Al8–N236": 1.98, "Al11–N236": 1.86, "Al22–N236": 1.89, "O129–H237": 0.99}}]}, "charge 0": {"r²SCAN": [{"eV_higher": 0.6, "net_spin_moment_mu_B": 0, "new_bonds_angstrom": {"Al8–N236": 1.91, "Al11–N236": 1.8, "Al18–O92": 2.11, "Al22–N236": 1.89, "Al32–N236": 1.95, "O194–H237": 0.99}, "broken_bonds_angstrom": {"Al30–O194": 3.14}}, {"eV_higher": 1.05, "net_spin_moment_mu_B": 0, "new_bonds_angstrom": {"Al2–O110": 2.01, "Al8–N236": 1.92, "Al11–N236": 1.8, "Al18–O92": 2.14, "Al22–N236": 1.88, "Al32–N236": 1.97, "O194–H237": 0.97}, "broken_bonds_angstrom": {"Al30–O194": 3.13}}, {"eV_higher": 1.3, "net_spin_moment_mu_B": 0, "new_bonds_angstrom": {"Al8–N236": 1.93, "Al11–N236": 1.82, "Al22–N236": 1.87, "Al32–N236": 2.01, "O129–H237": 0.99}}]}}, "charges_tried_and_not_held_with_the_passivant": {"r²SCAN": {"+4": "a hole lay in the stack's own filled states, wholly or in part", "+3": "a hole lay in the stack's own filled states, wholly or in part"}}, "run_times": ["r²SCAN relaxation in our DFT code, 23 runs (234 to 235 atoms): 40 to 404 s each on 16 vCPUs (AMD EPYC, Intel Xeon).", "search of the defect's forms with the learned potential PET-MAD, 4 runs (234 to 236 atoms): 261 to 508 s each on 16 vCPUs (AMD EPYC, Intel Xeon).", "r²SCAN single point with a search for lower states in our DFT code, 5 runs (234 to 235 atoms): 66 to 126 s each on 16 vCPUs (AMD EPYC).", "r²SCAN rough single points on the proposed forms in our DFT code, 13 runs (234 to 236 atoms): 14 to 164 s each on 16 vCPUs (AMD EPYC, AMD EPYC 9755, Intel Xeon, Intel Xeon 6975P-C).", "relaxations with a learned potential, and not DFT, 12 runs (234 to 236 atoms): 6 to 20 s each on one shared H100.", "HSE06 relaxation in our DFT code (235 atoms): 16 s on one H200.", "HSE06 single point with a search for lower states in our DFT code (235 atoms): 25 s on one H200.", "HSE06 relaxation in our DFT code, 5 runs (234 atoms): 133 to 715 s each on 16 vCPUs (AMD EPYC, Intel Xeon).", "HSE06 single point with a search for lower states in our DFT code, 3 runs (234 atoms): 615 to 884 s each on 16 vCPUs (AMD EPYC, Intel Xeon).", "HISS single point with a search for lower states in our DFT code (234 atoms): 1,098 s on 16 vCPUs (Intel Xeon).", "HISS single point with a search for lower states in our DFT code, 3 runs (234 to 235 atoms): 36 to 64 s each on one H200.", "TASK single point with a search for lower states in our DFT code, 4 runs (234 to 235 atoms): 71 to 227 s each on 16 vCPUs (AMD EPYC, Intel Xeon).", "r²SCAN relaxation in our DFT code, 44 runs (235 to 236 atoms): 10 to 34 s each on one H100.", "r²SCAN single point with a search for lower states in our DFT code, 3 runs (236 atoms): 10 to 12 s each on one H100.", "HSE06 relaxation in our DFT code, 7 runs (236 atoms): 14 to 49 s each on one H100.", "HSE06 single point with a search for lower states in our DFT code, 6 runs (236 atoms): 26 to 31 s each on one H100.", "HISS single point with a search for lower states in our DFT code, 6 runs (236 atoms): 39 to 44 s each on one H100.", "TASK single point with a search for lower states in our DFT code, 6 runs (236 atoms): 10 to 12 s each on one H100.", "r²SCAN displacements of hydrogen in our DFT code (236 atoms): 260 s on 16 vCPUs (AMD EPYC 9755)."]}